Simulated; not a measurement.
{"formula": "MnB", "space_group": "Pnma", "property": "relaxed structure and ground state", "method": {"name": "rVV10", "program": "VASP 6.6.1", "in_general": "The crystal is relaxed with density functional theory in VASP, a plane-wave PAW code, using rVV10, a nonlocal van der Waals functional, with spin. DFT starts from a learned potential's guess (PET-MAD or PET-OMat) where that lies near the starting structure, and from the starting structure too where the guess goes far. A few collinear magnetic orders are tried wherever a moment survives, and the relaxation keeps the starting symmetry unless such an order lowers it. All this is at 0 K, for perfectly ordered crystals, without zero-point energy, spin–orbit coupling or a Hubbard U. VASP gives the energies, forces and stresses, and our own optimiser moves the atoms and the cell, with the stress corrected for the finite cutoff.", "caveats": ["This functional's exchange is a GGA's, which makes a magnetic insulator's gap far too narrow, or closes it. In our test rev-vdW-DF2 gave NiCl₂ 1.0 eV, where HSE06 gave 4.2."]}, "notes": ["This functional's exchange is a GGA's, which makes a magnetic insulator's gap far too narrow, or closes it. In our test rev-vdW-DF2 gave NiCl₂ 1.0 eV, where HSE06 gave 4.2."], "values": {"volume_Å3_per_atom": 8.36, "density_g_per_cm3": 6.53, "formation_energy_eV_per_atom": -0.446, "band_gap_eV": 0.0, "magnetic_order": "ferromagnetic", "net_spin_moment_μB_per_formula_unit": 1.74, "largest_atomic_spin_moment_μB": 1.71}, "structure": {"cell": {"a": 5.45, "b": 2.984, "c": 4.113}, "sites": [["Mn", "4c", 0.176, 0.25, 0.1223], ["B", "4c", 0.0337, 0.25, 0.6143]], "relaxed_in": "rVV10", "starting_structure": "a measured one from the Crystallography Open Database", "before_relaxation": {"space_group": "Pnma", "cell": {"a": 5.563, "b": 2.977, "c": 4.147}, "sites": [["Mn", "4c", 0.1759, 0.25, 0.1208], ["B", "4c", 0.0341, 0.25, 0.6128]]}}, "measured": ["Measured at 300 K: a = 5.563 Å, b = 2.977 Å and c = 4.147 Å (Bocarsly et al., Chemistry of Materials, 2019; COD 4003013). The relaxed volume is 2.6% smaller. In the measured cell, the relaxed fractional coordinates put every atom within 0.01 Å of its measured place."], "notes_on_the_results": {"notes": ["Relaxed MnB: space group Pnma, 8 atoms in the primitive cell, 8.36 Å³ per atom, 6.53 g/cm³", "Neighbours: Mn has 7 B (5 at 2.17, 1 at 2.18 and 1 at 2.23 Å) and 10 Mn at 2.63 to 2.98 Å. B has 2 B at 1.80 Å (112° apart) and 7 Mn (5 at 2.17, 1 at 2.18 and 1 at 2.23 Å).", "Formation energy: −0.446 eV per atom, from antiferromagnetic γ-Mn (space group I4/mmm, not its usual form) and α-rhombohedral B (space group R-3m).", "Magnetism: ferromagnetic, with a net moment of 1.74 μB per formula unit (μ₀M = 1.216 T). The moments within atomic spheres, whose radii are about 0.4 of each atom's shortest bond and so grow with it, are Mn 1.71, B −0.05 μB.", "This is the lowest state found from 19 collinear starts. On the structure relaxed from parallel spins, rougher runs with fewer k-points give the states these energies in meV per Mn, by the share of Mn–Mn pairs that are opposed: parallel, 0; none at 2.63 Å, half at 2.67 Å and half at 2.92 Å, +51; 1/4 at 2.63 Å, half at 2.67 Å and 1/4 at 2.92 Å, +64; half at 2.63 Å, half at 2.67 Å and none at 2.92 Å, +84; all at 2.63 Å, none at 2.67 Å and all at 2.92 Å (1.1 μB on Mn), +129. With each relaxed and with the full k-points, the best other state lies 46 meV per Mn higher. The list leaves out further states, from +106 up.", "Band gap (rVV10): none, so it is a metal. The density of states at the Fermi level, averaged over about 0.1 eV, is 0.62 per eV per atom. Its spin polarisation is 34%, in favour of the majority spin."]}, "run_times": {"this_calculation": ["VASP, rVV10 single point, 16 runs (8 atoms): from 37 s (72 k-points, spin-polarised, light settings) to 1.7 min (660 k-points, spin-polarised) on 16 vCPUs, summing to 17 min.", "VASP, rVV10 single point, 13 runs (spin-polarised): from 1.8 min (16 atoms, 192 k-points, light settings) to 13 min (32 atoms, 168 k-points) on 32 vCPUs, summing to 54 min.", "The learned potential PET-OMat, finite-difference Hessian to precondition DFT's relaxation, 5 runs: from 7 s (8 atoms) to 13 s (32 atoms) on 4 vCPUs, summing to 51 s.", "VASP, rVV10 relaxation (8 atoms, 280 k-points, spin-polarised, 4 steps): 4.0 min on 16 vCPUs (AMD EPYC).", "VASP, rVV10 relaxation, 4 runs (spin-polarised): from 8.0 min (16 atoms, 150 k-points, 4 steps) to 36 min (32 atoms, 84 k-points, 5 steps) on 32 vCPUs, summing to 67 min.", "VASP, rVV10 single point with band energies (8 atoms, 660 k-points, bands at 290 k-points, spin-polarised): 3.0 min on 16 vCPUs (AMD EPYC).", "Together these used 70 vCPU-hours."]}}